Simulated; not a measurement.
{"formula": "Hf4AlAsN2", "space_group": "P-6m2", "property": "Bader charges", "method": {"name": "r²SCAN, with Bader's analysis of the density", "program": "our DFT code", "known_error": "In our tests on over 100 crystals, our DFT code's and VASP's mean charges of an element differed by 0.01 e in the median, and by about 0.3 e at most, in perchlorates, where our DFT code's match a calculation with all the electrons."}, "notes": ["Sites are numbered by element in the order of the structure's list, and are given only where an element's atoms differ by 0.05 e or more.", "A Bader charge is not an oxidation state: in a salt it's usually smaller, and in an alloy it also counts how the atoms share the space.", "Our own script averages the atoms' charges, and gives any maximum of the density on a bond between two like atoms of a non-metal or metalloid to those atoms.", "Electrons between the atoms, as in an electride, count as an atom's unless the density has a maximum there.", "The values leave out spin–orbit coupling."], "structure": {"cell": {"a": 3.293, "c": 13.18}, "sites": [["Hf", "2g", 0, 0, 0.3577], ["Hf", "2h", "1/3", "2/3", 0.1703], ["Al", "1a", 0, 0, 0], ["As", "1d", "1/3", "2/3", 0.5], ["N", "2i", "2/3", "1/3", 0.2637]], "relaxed_in": "r²SCAN", "starting_structure": "a calculated one from the Open Quantum Materials Database"}, "values": {"mean_charges_e": {"Hf": 1.6, "Al": -0.9, "As": -1.5, "N": -2.0}, "charges_of_unlike_sites_e": {"Hf1": 1.76, "Hf2": 1.44}, "mean_basin_volumes_Å3": {"Hf": 13.7, "Al": 23.1, "As": 21.3, "N": 12.3}}, "ground_state": {"method": "r²SCAN", "program": "our DFT code", "energy_above_hull_meV_per_atom": 119, "magnetic_order": "none"}, "run_times": {"this_property": ["Our DFT code, r²SCAN single point with Bader charges (8 atoms, 900 k-points): 47 s on 4 vCPUs (Intel Xeon)."]}}